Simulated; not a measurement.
{"formula": "PS3F", "space_group": "Pc", "property": "band gap under pressure", "method": {"name": "r²SCAN+rVV10, from cells of slightly less and more volume with the shape and atoms relaxed, at 0 K", "program": "dft", "known_error": "In our tests of r²SCAN on nine mostly stiff crystals without moments, the gap's dE/d ln V was on average 1.0 eV from the measured one and its dE/dP 7 meV per GPa, though a soft crystal's error per GPa can be many times that."}, "notes": ["Its molecules, chains or layers are only weakly bound to one another, so the modulus, and any slope per GPa, is rough.", "The remaining notes are on the crystal's structure and ground state.", "The gap in r²SCAN+rVV10 is typically 20 to 30% too narrow, by our tests."], "caution": "The crystal's structure or ground state is in some doubt; see the notes after the results.", "structure": {"cell": {"a": 6.504, "b": 6.433, "c": 6.952, "beta": 129.59}, "sites": [["P", "2a", 0, 0.1981, 0], ["S", "2a", -0.0834, 0.1189, 0.5126], ["S", "2a", 0.2225, 0.2119, 0.872], ["S", "2a", 0.6892, 0.3665, 0.829], ["F", "2a", 0.2371, 0.2566, 0.2774]], "relaxed_in": "r²SCAN+rVV10", "starting_structure": "a calculated one from the Alexandria database"}, "values": {"gap_slope_with_pressure_meV_per_GPa": -143, "gap_slope_with_log_volume_eV": 1.65, "least_direct_gap_slope_with_log_volume_eV": 1.53, "hydrostatic_bulk_modulus_GPa": 11.5}, "ground_state": {"method": "r²SCAN+rVV10", "program": "dft", "energy_above_hull_meV_per_atom": 79, "band_gap_eV": 2.32, "magnetic_order": "none"}, "notes_on_the_results": {"notes": ["With 2% less and more volume (steps of 0.02 in ln V), and the shape and atoms relaxed, the pressure changes by +0.25 and −0.21 GPa, which is a bulk modulus of 11.5 GPa. Each 1% of volume changes a by 0.38%, b by 0.28% and c by 0.21%, and the angles too.", "The r²SCAN+rVV10 gap changes by −33 meV when squeezed and by +33 meV when stretched, so dE/d ln V is 1.65 eV and dE/dP is −143.2 meV per GPa.", "The least direct gap changes by −31 meV when squeezed and by +30 meV when stretched, so its dE/d ln V is 1.53 eV and its dE/dP is −132.7 meV per GPa.", "The remaining notes are on the crystal's structure and ground state.", "The crystal's relaxation moved far from the starting structure."]}, "run_times": {"this_property": ["r²SCAN+rVV10 relaxation in a fixed cell, 9 runs (10 atoms, 180 k-points): from 8 s (1 step) to 29 s (8 steps) on 16 vCPUs (AMD EPYC), summing to 2.9 min.", "r²SCAN+rVV10 single point with band energies, 3 runs (10 atoms, 48 k-points, bands at 71 k-points): 7 to 11 s each on 16 vCPUs (AMD EPYC), summing to 26 s.", "Together these used 53 vCPU-minutes."]}}